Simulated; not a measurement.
{"formula": "La6MnBr10", "space_group": "P-1", "property": "magnetic ordering temperature, exchange couplings and magnons", "method": {"name": "r²SCAN+rVV10 fit to collinear orders' energies, with a classical Monte Carlo", "program": "The DFT code and UppASD 6.0.2", "known_error": "On insulators in our tests, it came within a quarter of the measured ordering temperature for 8 of 17, and was mostly too high."}, "notes": ["The couplings are from the energies of collinear orders, with the relaxed crystal held. 12 runs were made, in cells of up to 34 atoms. The k-meshes have 18 to 24 points.", "The Curie–Weiss temperature is much rougher than an ordering temperature, and can have the wrong sign where couplings compete.", "With the same couplings, quantum spins S would have mean-field and Curie–Weiss temperatures (S + 1)/S times as large as these classical ones.", "For Cr, Mn, Fe and Ni, r²SCAN's couplings are about 1.2 to 2.2 times too strong (judging by Alaei et al., arXiv:2504.15764). Classical spins order too low, which partly hides that in the temperature.", "The remaining notes are on the crystal's structure and ground state.", "Without a U, the gap in r²SCAN+rVV10 of a compound with moments on an open d shell can be several times too narrow.", "r²SCAN+rVV10 can choose the wrong magnetic order, or give one to a crystal that really has none."], "caution": "Some of these results are doubtful; see the notes after them.", "values": {"neel_temperature_K": null}, "structure": {"cell": {"a": 7.826, "b": 9.194, "c": 9.424, "alpha": 109.44, "beta": 112.48, "gamma": 98.89}, "sites": [["La", "2i", 0.0836, 0.7183, 0.9609], ["La", "2i", 0.221, 0.0741, 0.8221], ["La", "2i", 0.3459, 0.1914, 0.3485], ["Mn", "1a", 0, 0, 0], ["Br", "2i", 0.0789, 0.2003, 0.5162], ["Br", "2i", 0.2287, 0.4241, 0.96], ["Br", "2i", 0.255, 0.5106, 0.385], ["Br", "2i", 0.3869, 0.7812, 0.8313], ["Br", "2i", 0.4573, 0.8733, 0.2987]], "relaxed_in": "r²SCAN+rVV10", "starting_structure": "a guess, made by putting other elements into another crystal's structure, and relaxing or resizing it with learned potentials"}, "ground_state": {"method": "r²SCAN+rVV10", "program": "dft", "energy_above_hull_meV_per_atom": 41, "magnetic_order": "antiferromagnetic"}, "notes_on_the_results": {"notes": ["The fit is too poor for any of the figures below to be given as a value. Such a misfit comes from couplings of more than two spins, from orbitals that are filled differently in different orders, or from longer couplings than could be fitted.", "They are fitted to E = −Σ J e·e over pairs of unit vectors, so a positive J favours parallel spins. There are 3 couplings, out to 9.4 Å, which take in those of longer bonds. Of the couplings, 2 are too small to tell from none, and taken as none. The fit misses the energies by 0.82 meV per spin, where those energies span 4.6 meV per spin. The spins are Mn 1.0 μB, as their shares of the net moment when all are parallel.", "The chief couplings in meV, each with the first atom's number of such neighbours and how their spins lie: Mn–Mn −1.62 (2 at 9.19 Å, opposed).", "All of one atom's couplings add up to: Mn +3.23 meV. In such a sum each counts as positive where it favours this order. In the model, parallel spins lie 3.2 meV per spin above this order, with the structure held.", "In the model this order is stable against every small turn, so no spiral, canting or other order lies lower.", "In a classical Monte Carlo (UppASD) it orders at 0.39 K, against 13 K in mean field. Its couplings of over a twentieth of the strongest join the spins only into chains. The Monte Carlo's figure then rests on what little holds the order together, and on the shape of the sample that was simulated, so it isn't given as a value. Whether and where the real crystal orders would also depend on quantum fluctuations and on the anisotropy, which is left out. The Curie–Weiss temperature is −13 K for these classical spins.", "Magnons, by UppASD's linear spin-wave theory without anisotropy: their band is 6.5 meV wide, and long waves travel at 9.0 km/s in the fastest direction. The long waves' speed in the slowest direction couldn't be settled. But the long waves depend too much on distant couplings for that to be given as a value.", "The remaining notes are on the crystal's structure and ground state.", "The crystal's relaxation moved far from the starting structure.", "The crystal's relaxation began in space group P1 with 17 atoms in the primitive cell, and ended within 0.03 Å of the higher symmetry of space group P-1."]}, "run_times": {"this_property": ["r²SCAN+rVV10 single point, 12 runs (34 atoms, spin-polarised): from 29 s (18 k-points) to 85 s (24 k-points) on 16 vCPUs, summing to 8.9 min.", "UppASD, classical Heisenberg Monte Carlo temperature scan with the model's ground state and spin waves (2 spins and 2 couplings per cell, supercells of some thousands of spins): 23 s on 16 vCPUs (Intel Xeon).", "Together these used 2.5 vCPU-hours."]}}